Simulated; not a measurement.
{"formula": "Ti4AlCN2", "space_group": "P6_3/mmc", "property": "plasma frequency and Fermi velocity", "method": {"name": "r²SCAN", "program": "The DFT code and BoltzTraP2 26.3.1", "known_error": "In our tests on 28 metals, its plasma frequencies missed the measured ones by 13% in the median and were mostly too high, most of all in the magnets Fe and FeSn, at 1.7 and 2.6 times the measured."}, "notes": ["BoltzTraP2 interpolated the bands from 704 irreducible k-points. The sums over the Fermi surface are at 300 K, without spin–orbit coupling. The plasma frequency is Drude's, unscreened. All electrons are taken to have one mean free path λ, which isn't calculated. Correlations that make electrons heavier are left out."], "values": {"plasma_frequency_eV": 2.09, "rms_fermi_velocity_1e5_m_per_s": 2.13, "resistivity_times_mean_free_path_1e-16_ohm_m2": 25.8, "lowest_plasma_frequency_eV": 1.73, "highest_plasma_frequency_eV": 2.26, "resistivity_times_mean_free_path_along_best_axis_1e-16_ohm_m2": 22.3, "resistivity_times_mean_free_path_along_worst_axis_1e-16_ohm_m2": 37.6}, "structure": {"cell": {"a": 3.003, "c": 23.45}, "sites": [["Ti", "4e", 0, 0, 0.1551], ["Ti", "4f", "1/3", "2/3", 0.0528], ["Al", "2c", "1/3", "2/3", 0.25], ["C", "2a", 0, 0, 0], ["N", "4f", "1/3", "2/3", 0.6068]], "relaxed_in": "r²SCAN", "starting_structure": "a calculated one, made by putting other elements into a structure from the Materials Project or the Crystallography Open Database and relaxing it with the learned potential PET-OMat"}, "ground_state": {"method": "r²SCAN", "program": "dft", "energy_above_hull_meV_per_atom": 9, "magnetic_order": "none"}, "notes_on_the_results": {"notes": ["The plasma frequency is 2.26 eV in the ab plane and 1.73 along c, with a root mean square of 2.09. On their own k-mesh, these sums have 0.42 states per eV and atom at the Fermi level.", "The resistivity times λ is 22.3 × 10⁻¹⁶ Ω m² in the ab plane and 37.6 along c, with a harmonic mean of 25.8."]}, "run_times": {"this_property": ["r²SCAN single point with band energies, 7 runs (16 atoms, 338 k-points): from 7 s (bands at 54 k-points) to 22 s (bands at 704 k-points) on 16 vCPUs (AMD EPYC), summing to 1.7 min.", "BoltzTraP2, band interpolation and Boltzmann transport, 4 runs (16 atoms, 7 bands): from 4 s (54 irreducible k-points) to 11 s (704 irreducible k-points) on 4 vCPUs (AMD EPYC), summing to 25 s.", "Together these used 29 vCPU-minutes."]}}